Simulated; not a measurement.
{"formula": "Na3Bi2UTe6", "space_group": "C2/m", "property": "altermagnetism and spin splitting", "method": {"name": "r²SCAN+rVV10", "program": "dft", "known_error": "Its classing of a given order agreed with a second analysis for all 137 antiferromagnets in our tests, so it is as sure as the calculated order and structure."}, "notes": ["These values belong to the calculated collinear order, which may well not be the real one, and another order would have others.", "The values leave out spin–orbit coupling.", "The remaining notes are on the crystal's structure and ground state.", "A partly filled 5f shell has several states in r²SCAN, and a calculation can end in one that is up to 0.1 eV per atom above the lowest, with another gap and another ranking of the magnetic orders.", "The moments on uranium are the spins alone, without the orbital moment, which opposes the spin and is usually as large or larger. The real moments on uranium, and their order, may be quite different, or they may vanish.", "The ground state's band edges weren't searched for again with spin–orbit coupling, so its gap with that may be too wide. The ground state's two gaps alone don't show whether spin–orbit coupling has inverted the bands.", "With moments on an open 5f shell, the gap in r²SCAN+rVV10 was typically one to two thirds of HSE06's in our tests, both without spin–orbit coupling, which may narrow them.", "With spin–orbit coupling a gap in r²SCAN+rVV10 is usually too narrow, unless the bands are inverted, so it needn't be nearer the real one than the gap without.", "r²SCAN+rVV10 can choose the wrong magnetic order, or give one to a crystal that really has none."], "values": {"is_altermagnet": false, "largest_spin_moment_within_a_sphere_μB": 2.81}, "structure": {"cell": {"a": 7.788, "b": 13.492, "c": 7.884, "beta": 109.2}, "sites": [["Na", "2a", 0, 0, 0], ["Na", "4g", 0, 0.3306, 0], ["Bi", "4h", 0, 0.1665, 0.5], ["U", "2d", 0, 0.5, 0.5], ["Te", "4i", 0.2442, 0, 0.7426], ["Te", "8j", 0.2483, 0.3316, 0.7404]], "relaxed_in": "r²SCAN+rVV10", "starting_structure": "a calculated one from the Alexandria database"}, "ground_state": {"method": "r²SCAN+rVV10", "program": "dft", "energy_above_hull_meV_per_atom": 8, "magnetic_order": "antiferromagnetic"}, "notes_on_the_results": {"notes": ["In the calculated order, spins are opposed in 2/3 of the U–U pairs at 7.79 Å and in none at 7.88 Å. The real crystal's pattern can be another.", "It isn't an altermagnet, since a translation takes one spin's atoms to the other's, which makes the two spins' bands the same at every k-point. None of the orders that were searched is one."]}}